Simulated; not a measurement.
{"formula": "Y4Zn", "space_group": "C2/m", "property": "relaxed structure and formation energy", "method": {"name": "r²SCAN", "program": "dft", "known_error": "On alloys and other crystals with few anions or none in our tests, it missed measured formation enthalpies by 0.05 eV per atom and volumes by 1.5% on average. Its competing phases and elements may have used any of our builds. Put on one zero, their energies agreed within 0.13 meV per atom in nine of ten, but about one magnetic run in fifty ended in another state."}, "notes": ["The hull is built from a list of measured and predicted phases of these elements, in the same method. Most of those were relaxed by a learned potential and then loosely by DFT, which in a few left the potential's cell as it was.", "In our tests the cohesive energies of 22 transition metals missed by 0.4 eV per atom on average, and a compound carries its elements' errors in proportion.", "The states at the Fermi level are averaged over about 0.1 eV.", "A label such as Y1 counts that element's sites, in the structure's order.", "The crystal's structure is within 0.1 Å of space group I4/m.", "The formation energy is relative to hcp Y (ferromagnetic in r²SCAN, unlike the real metal; the moments lower that metal by about 40 meV per Y atom) and hcp Zn."], "caution": "Some of these results are doubtful; see the notes after them.", "values": {"formation_energy_eV_per_atom": -0.138, "energy_above_hull_meV_per_atom": 26, "cohesive_energy_eV_per_atom": 3.73, "band_gap_eV": 0.0, "states_at_fermi_level_per_eV_per_atom": 0.82, "unenhanced_sommerfeld_coefficient_mJ_per_K2_per_mol_of_atoms": 1.94, "density_g_per_cm3": 4.78, "volume_Å3_per_atom": 29.23, "magnetic_order": "antiferromagnetic", "kind_of_order_is_decided_in_this_method": true, "net_moment_μB_per_formula_unit": 0.0, "dimensions_of_bonding": 3, "is_polar": false, "nearest_neighbours_Å": {"Y–Zn": 3.05}, "neighbours": {"Y1": "2 Zn at 3.07 Å (72° apart) and 10 Y at 3.47 to 3.66 Å [distorted anticuboctahedron]", "Y2": "2 Zn at 3.05 Å (73° apart) and 10 Y at 3.47 to 3.66 Å [distorted anticuboctahedron]", "Zn": "8 Y (4 at 3.05 and 4 at 3.07 Å) [cube]"}, "shortest_distances_of_other_pairs_Å": {"Zn–Zn": 3.62}, "lowest_mixture_of_other_formulas": [{"formula": "Y2Zn", "space_group": "Pnma", "share_of_atoms": 0.6, "formation_energy_eV_per_atom": -0.273, "structure_is_from": "OQMD"}, {"formula": "Y", "share_of_atoms": 0.4}], "energy_above_that_mixture_meV_per_atom": 26}, "structure": {"cell": {"a": 12.68, "b": 3.616, "c": 8.963, "beta": 134.67}, "sites": [["Y", "4i", 0.0782, 0, 0.3429], ["Y", "4i", 0.2623, 0, 0.1857], ["Zn", "2b", 0, 0.5, 0]], "relaxed_in": "r²SCAN", "before_relaxation": {"source": "a calculated one from the Alexandria database", "space_group": "C2/m", "cell": {"a": 12.522, "b": 3.646, "c": 12.672, "beta": 92.99}, "sites": [["Y", "4i", 0.0774, 0, 0.3402], ["Y", "4i", 0.1449, 0, 0.0741], ["Y", "4i", 0.3477, 0, 0.4253], ["Y", "4i", 0.4159, 0, 0.1621], ["Zn", "4i", 0.255, 0, 0.7497]]}}, "notes_on_the_results": {"notes": ["DFT reaches this structure both by itself and after a learned potential has taken the relaxation's first steps. No distortion of lower symmetry was looked for, except any that an order of spins or orbitals brings, so the crystal may be unstable against one.", "The crystal's relaxation began in space group C2/m with 10 atoms in the primitive cell, and ended within 0.03 Å of a smaller cell in that group.", "No other structure of this formula was found to lie lower.", "DFT often gives a metal weak moments that the real one lacks, so this one's may not be real."]}, "run_times": {"relaxation_and_ground_state": ["The learned potential PET-MAD, first guess at the structure, which DFT may not use (10 atoms): 27 s on 4 vCPUs (AMD EPYC).", "r²SCAN single point, 2 runs (10 atoms, 40 k-points, spin-polarised): 26 to 45 s each on 4 vCPUs (AMD EPYC).", "r²SCAN relaxation, 8 runs: from 18 s (10 atoms, 150 k-points, 8 steps) to 1.9 min (10 atoms, 160 k-points, spin-polarised, 11 steps) on 16 vCPUs (AMD EPYC), summing to 7.3 min.", "r²SCAN single point (10 atoms, 180 k-points, light settings): 17 s on 4 vCPUs (AMD EPYC).", "r²SCAN single point, 14 runs (spin-polarised, light settings): from 14 s (10 atoms, 192 k-points) to 2.5 min (20 atoms, 96 k-points) on 16 vCPUs (AMD EPYC), summing to 11 min.", "r²SCAN single point with band energies (10 atoms, 300 k-points, bands at 214 k-points, spin-polarised): 47 s on 16 vCPUs (AMD EPYC).", "Together these used 5.3 vCPU-hours."]}}